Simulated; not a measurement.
{"step": "SiH3OCH(CH2N(CH3)2)(CH3)* → SiH2OCH(CH2N(CH3)2)(CH3)* + H*", "face": "NiSi₂(111)", "about": "Part of a network of reactions for the thermal atomic layer deposition of NiSi2 on itself. The slab was cut from the crystal at rev-vdW-DF2's lattice (a = 5.437 Å), and is 10.9 Å thick, with its lowest 50% of atoms held and Si outermost. In rev-vdW-DF2 it had the lowest surface energy of 18 endings of 9 low-index faces that aren't polar, each in its smallest cell, at chemical potentials midway between those of the film's equilibria with its two neighbouring solids. In rev-vdW-DF2's tests of this slab with Cl, CO and an adatom, a finer k-mesh than the energies' moved an energy of adsorption by up to 0.02 eV (2.5%), a wider cell (where the site was the same) by 0.009 eV (1.1%), and more held layers by 0.01 eV (1.2%), where the percentages are of those energies' mean size.", "method": "Plane-wave PAW DFT in our DFT code. rev-vdW-DF2 made the structures and vibrations, from starts that learned potentials proposed, and r²SCAN+rVV10, optB88-vdW and RPBE are single points on those structures. optB88-vdW is close kin to rev-vdW-DF2, so their agreement shows little, and RPBE has no dispersion, so it binds large fragments too weakly. A star marks what is adsorbed. Each fragment is alone in its cell on a clean face, where a film that grows is crowded and rough. Energies are electronic, with no zero-point energy unless they say so. The slab is Ni36Si72, with its lowest 54 atoms held, in a cell of 1.15 nm² by 30 Å, with a dipole correction. Its k-mesh is 2×2 shifted for structures and 3×3 shifted for energies, which are extrapolated from a Gaussian smearing of 0.2 eV. Each energy had a search for lower electronic states. rev-vdW-DF2's also tested for a magnet, and the other methods have spin only where it found one. Wavenumbers are with the slab held still, so by the reduced mass the stretch of a bond to one of its atoms is too low, by up to about half where that atom is much the lighter. Reactants and products are each at their lowest found, and apart, from runs that aren't among those timed here. For a metal complex that any cycle doses, a whole silane, H2, O2, O3 and N2O, that is only among the forms in which it lands from the gas. Free molecules and solids were relaxed in rev-vdW-DF2 too, in cells and meshes of their own, and each method has one cutoff for them and the slab. Atoms count as bonded within 1.22 times the sum of their covalent radii plus 0.1 Å, and hollows of different stacking aren't told apart.", "search": "The learned potential PET-MAD began 18 scans and 40 guesses with the bonds half made, and refined the lowest, which it also tried at 24 other places. Another learned potential climbed from 32 copies of the lowest tops. DFT tried 4 of the lowest paths, and a lower one may exist. Moves between sites and conformers are taken to be faster than the step. One calculator jumped between all these structures, which is the likely cause of any warning on its trajectory's energy.", "known_errors": ["Against 15 barriers of small molecules on Ru, Rh, Ir and NiAl, derived from measurements (three are those of functionals that match molecular beams, one of them RPBE), the mean absolute error was 0.41 eV (46% of the mean size) in rev-vdW-DF2, 0.50 (55%) in r²SCAN+rVV10, 0.35 (39%) in optB88-vdW and 0.16 (18%) in RPBE. On average rev-vdW-DF2 put the 7 from the gas 0.56 eV (77%) too low, the 5 splittings on the surface 0.29 eV (31%) too low and the 3 recombinations 0.28 eV (22%) too high. In rev-vdW-DF2, 29 differences between them of over 0.2 eV (0.87 on average) were 58% off, and 86% had the right sign. So rev-vdW-DF2 missed our pass mark (0.2 eV and 25%, with differences under 50% off and 85% right in sign). RPBE met it. Trends between faces are barely tested. No measured case had a halogen, a precursor or a large ligand, or was on Mo or a silicide.", "A random 162 steps were searched again on PET-MAD alone, about three times as hard and from another seed. In rev-vdW-DF2 its top was over 0.1 eV lower (about 14% of a typical barrier) in 24, and that much higher in 11. Only 10 of the lower ones were converged saddles that lead to the products, and those were at most 0.5 eV lower.", "As a test of the program alone, VASP made r²SCAN+rVV10 single points on the same structures for 1099 steps of smaller fragments without spin. Its barriers differed from our DFT code's by a mean 0.004 eV (0.6% of their mean size), and by at most 0.03."], "outcome": "The top is a saddle that was converged on DFT's forces, with a negative curvature along its mode. DFT relaxations from its two sides gave the structures before and after it. Those could stop at 0.05 eV/Å, so either may be a shelf and no true minimum.", "top_above_the_reactants_eV": {"rev-vdW-DF2": 0.97, "r²SCAN+rVV10": 0.96, "optB88-vdW": 1.04, "RPBE": 1.22, "range": "0.26 eV, 25% of their mean size (0.08 eV without RPBE)"}, "top_above_the_free_molecule_eV": {"rev-vdW-DF2": -0.12, "r²SCAN+rVV10": -0.25, "optB88-vdW": -0.15, "RPBE": 1.38, "range": "1.63 eV, 343% of their mean size (0.13 eV without RPBE)", "signs": "differ, but only by RPBE's"}, "reaction_energy_eV": {"rev-vdW-DF2": -0.69, "r²SCAN+rVV10": -0.89, "optB88-vdW": -0.67, "RPBE": -0.42, "range": "0.47 eV, 70% of their mean size (0.22 eV without RPBE)", "signs": "agree"}, "rates": {"about": "By transition-state theory, at kT/h over the highest in free energy of the top and the two sides, with no tunnelling, diffusion or count of equivalent paths. Where two fragments meet, a constant is per site, and is to be multiplied by both coverages. The adsorbate's atoms vibrate harmonically on a rigid slab, with imaginary modes and those under 50 cm⁻¹ raised to that, which understates the entropy of what is loosely bound.", "°C": [200, 300, 400], "forward": {"rev-vdW-DF2_zero_point_change_to_the_top_eV": -0.07, "rev-vdW-DF2_prefactor_over_the_top_at_300_°C_per_s": "5.1e+11", "log10_rate_constant_per_s": {"rev-vdW-DF2": [2.2, 3.8, 5.0], "r²SCAN+rVV10": [2.2, 3.9, 5.1], "optB88-vdW": [1.4, 3.2, 4.5], "RPBE": [-0.5, 1.7, 3.2], "range": [2.7, 2.2, 1.9], "range_without_RPBE": [0.8, 0.7, 0.6]}}, "backward": {"rev-vdW-DF2_zero_point_change_to_the_top_eV": -0.05, "rev-vdW-DF2_prefactor_over_the_top_at_300_°C_per_s": "1.1e+13", "log10_rate_constant_per_s": {"rev-vdW-DF2": [-4.2, -1.1, 1.0], "r²SCAN+rVV10": [-6.2, -2.8, -0.4], "optB88-vdW": [-4.7, -1.6, 0.6], "RPBE": [-3.9, -0.9, 1.2], "range": [2.3, 1.9, 1.6], "range_without_RPBE": [2.0, 1.7, 1.4]}}, "from_the_gas": {"about": "Of an ideal gas that is trapped at every collision, and then either leaves or takes this step, on 15 sites a nm².", "collisions_per_site_and_s_at_10_Pa": [7000.0, 6400.0, 5900.0], "log10_chance_per_collision": {"rev-vdW-DF2": [-5.0, -5.1, -5.1], "r²SCAN+rVV10": [-3.5, -3.9, -4.1], "optB88-vdW": [-4.6, -4.7, -4.8], "RPBE": [-20.9, -18.2, -16.3], "range": [17.4, 14.3, 12.2], "range_without_RPBE": [1.5, 1.2, 1.0]}}}, "in_rev-vdW-DF2": {"apart": {"SiH3OCH(CH2N(CH3)2)(CH3)*": "N to 1 Si", "SiH2OCH(CH2N(CH3)2)(CH3)*": "N to 1 Si; Si to 1 Si", "H*": "H to 1 Si"}, "along_the_path": {"before": {"eV_against_the_top_on_the_structures_mesh": -0.78, "parting_Si20–H21_Å": 1.49, "bonded": "N to 1 Si"}, "top": {"eV_against_the_top_on_the_structures_mesh": 0.0, "parting_Si20–H21_Å": 1.72, "bonded": "N to 1 Si; Si to 1 Si; H to 1 Si"}, "after": {"eV_against_the_top_on_the_structures_mesh": -0.73, "parting_Si20–H21_Å": 2.67, "bonded": "N to 1 Si; Si to 1 Si; H to 1 Ni and 1 Si"}}, "at_the_top": {"bonds_to_the_slab_Å": {"N10–Si(s)": [2.22], "Si20–Si(s)": [2.53], "H21–Si(s)": [1.66]}, "own_bonds_Å": {"C1–C5": 1.52, "C5–C7": 1.53, "C7–N10": 1.49, "N10–C11": 1.48, "N10–C15": 1.48, "C5–O19": 1.44, "O19–Si20": 1.66, "Si20–H21": 1.72, "Si20–H22": 1.5, "Si20–H23": 1.49}, "bader_charge_e": -0.23, "bader_charges_e": {"C1": 0.03, "C5": 0.48, "C7": 0.29, "N10": -1.04, "C11": 0.28, "C15": 0.28, "O19": -1.33, "Si20": 2.55}, "work_function_eV": {"clean": 4.74, "with_it": 3.65}, "largest_move_of_a_slab_atom_Å": 0.13, "wavenumbers_cm-1": "365i 37 65 74 76 109 115 157 193 207 239 267 287 304 309 315 367 425 429 492 502 611 657 669 737 797 813 869 886 893 962 978 1007 1047 1075 1093 1119 1158 1171 1216 1263 1306 1332 1357 1375 1387 1389 1410 1415 1424 1428 1435 1439 1446 1460 2089 2172 2857 2900 2918 2923 2956 2970 2996 2999 3022 3043 3044 3058", "structure_Å": "C1 0.00 0.00 3.78; H2 0.86 -0.68 3.71; H3 -0.89 -0.55 3.43; H4 -0.14 0.29 4.83; C5 0.29 1.23 2.93; H6 0.36 0.92 1.87; C7 -0.68 2.40 3.05; H8 -0.88 2.59 4.13; H9 -0.17 3.30 2.65; N10 -1.99 2.35 2.34; C11 -2.85 1.22 2.76; H12 -2.95 1.21 3.86; H13 -2.43 0.27 2.41; H14 -3.84 1.35 2.31; C15 -2.68 3.62 2.66; H16 -2.09 4.47 2.30; H17 -2.80 3.70 3.76; H18 -3.67 3.63 2.18; O19 1.57 1.74 3.38; Si20 2.62 2.51 2.35; H21 2.39 1.25 1.21; H22 2.35 3.99 2.36; H23 4.01 2.21 2.78; Si(s) -1.78 2.23 0.13; Si(s) 2.09 2.21 -0.11"}}, "notes": ["SiH3OCH(CH2N(CH3)2)(CH3)* is taken as it lands from the gas, with no full bond from its Si to the slab. A form with one may be much lower, and may be the one in which it lands on another face.", "In RPBE the reactant lies above the free molecule at this structure, so that method's rates here mean little."], "doubts": ["Some of these results are doubtful; see the notes after them."], "notes_on_the_results": {"doubts": ["On PET-MAD the molecule broke as it landed in 39 of 112 tries, so it probably also has a faster way to split than this one."]}, "run_times": ["a search for a fragment's poses with the learned potential PET-MAD (131 atoms): 3,324 s on 16 vCPUs (Intel Xeon).", "a search for a step's saddles with the learned potential PET-MAD (131 atoms): 4,240 s on 16 vCPUs (Intel Xeon).", "rev-vdW-DF2 search for a saddle and its ends in our DFT code, with the learned potential PET-MAD choosing the steps, 2 runs (131 atoms): 945 to 2,122 s each on 16 vCPUs (AMD EPYC, Intel Xeon).", "rev-vdW-DF2 relaxation of a slab in our DFT code (108 atoms): 33 s on 16 vCPUs (AMD EPYC).", "rev-vdW-DF2 single point on a slab in our DFT code, with a search for lower electronic states, 3 runs (108 to 131 atoms): 26 to 563 s each on 16 vCPUs (AMD EPYC).", "r²SCAN+rVV10 single point on a slab in our DFT code, with a search for lower electronic states, 2 runs (108 to 131 atoms): 154 to 278 s each on 16 vCPUs (AMD EPYC).", "optB88-vdW single point on a slab in our DFT code, with a search for lower electronic states, 2 runs (108 to 131 atoms): 47 to 122 s each on 16 vCPUs (AMD EPYC, Intel Xeon).", "RPBE single point on a slab in our DFT code, with a search for lower electronic states, 2 runs (108 to 131 atoms): 34 to 84 s each on 16 vCPUs (AMD EPYC, Intel Xeon).", "searches for saddles and their ends with a learned potential, and not DFT (131 atoms): 17 s on one shared H100.", "rev-vdW-DF2 force constants of an adsorbate by finite differences in our DFT code, 4 runs (131 atoms): 584 to 1,880 s each on 16 vCPUs (AMD EPYC, Intel Xeon)."]}